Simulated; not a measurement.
{"formula": "LaRh2Sn2", "space_group": "P4/nmm", "property": "optical response and colour of a metal", "method": {"name": "r²SCAN", "program": "dft", "known_error": "In our tests on 21 metals, its reflectance near 633 nm missed the measured one by 4 percentage points in the median, but by 19 to 28 in copper, TiN and AuAl₂, and in an earlier test by 38 in VN."}, "notes": ["The spectrum is that of independent particles, without local fields or spin–orbit coupling. The free electrons' damping isn't calculated, but taken as 0.1 eV. The transitions between bands are smeared by 0.1 eV, and their lifetimes, which would smooth peaks and dips, are left out.", "A reflectance is a flat surface's at normal incidence, and the colour is that of its mirror reflection in daylight. They and ε are means over polarisations. The film is free-standing and has that mean ε, and the sunlight is AM1.5G. The sphere is far smaller than the wavelength, and a value for a range is a mean over photon energy.", "r²SCAN misplaces the f levels of La, so the transitions from or to them are unreliable.", "The lowest plasmon is taken as the first energy at which ε₁ rises through zero with an ε₂ under 2, or under 5 if that zero is sharp. The strongest peak of energy loss can lie far higher. Over 8 eV ε₁ often grazes zero, so the plasmon can be many eV wide, and another zero could have counted. Its energy hasn't been tested against measurement."], "values": {"unscreened_plasma_energy_of_free_electrons_eV": 3.93, "least_unscreened_plasma_energy_over_polarisations_eV": 2.43, "polarisation_of_plasmon_and_onset": "across c", "lowest_plasmon_eV": 13.12, "interband_onset_eV": null, "reflectance_percent": {"450 nm": 45, "550 nm": 49, "633 nm": 47, "650 nm": 47}, "permittivity_at_633_nm": {"ε1": 0.5, "ε2": 14}, "interband_ε2": {"0.5 eV": 66, "0.75 eV": 54, "1 eV": 35, "1.25 eV": 21, "1.5 eV": 16, "2 eV": 15, "3 eV": 8.4, "5 eV": 7.3}, "colour_CIELAB": {"L*": 75, "a*": -1, "b*": 4, "C*": 4}, "sunlight_absorbed_by_an_opaque_piece_percent": 43, "daylight_through_a_10_nm_film_percent": 32, "width_of_hyperbolic_range_eV": 0.0, "absorption_of_a_small_sphere_in_water_um2_per_um3": {"400 to 700 nm": 22, "700 to 1350 nm": 7.1}, "mean_interband_ε2_from_800_to_2500_nm": 36}, "structure": {"origin_choice": 2, "cell": {"a": 4.511, "c": 10.726}, "sites": [["La", "2c", 0.25, 0.25, 0.2497], ["Rh", "2a", 0.75, 0.25, 0], ["Rh", "2c", 0.25, 0.25, 0.6313], ["Sn", "2b", 0.75, 0.25, 0.5], ["Sn", "2c", 0.25, 0.25, 0.8727]], "relaxed_in": "r²SCAN", "starting_structure": "a calculated one from the Open Quantum Materials Database"}, "ground_state": {"method": "r²SCAN", "program": "dft", "energy_above_hull_meV_per_atom": 0, "magnetic_order": "none"}, "notes_on_the_results": {"notes": ["The free electrons' plasma energy is 3.93 eV (4.5 across c and 2.4 along c). The plasmon is given for light polarised across c, where the crystal conducts best. That polarisation's ε₁ first rises through zero at 1.86 eV, but with an ε₂ of 16 that is too damped to count as a plasmon. The lowest zero that is sharp, or has little loss, is the plasmon at 13.12 eV.", "For light polarised across c, the ε₂ of the transitions between bands is already over 1 at 0.3 eV, the lowest energy that is looked at, so no onset is given. A clear window, in which it stays under 1 just above the plasmon, is looked for only where the plasmon lies under 5 eV.", "At 633 nm, by axis, ε is 0.26 + 17i across c and 0.97 + 9.0i along c. Depending on the polarisation, it reflects 51% across c and 38% along c, a contrast of 12 points by the unrounded values.", "The absorption of a small sphere of it in water has no strong, clear peak between 0.5 and 5 eV, but rises to 55 μm² per μm³ by 5 eV. The sphere's plasmon needs ε₁ near −3.5 and a small ε₂.", "From 4.29 eV to 5.69 eV, ε₁ is negative for one polarisation and positive for another, and that is the widest of several such stretches. But to count as hyperbolic it has to be larger in size than ε₂ in both, and no such range is 0.05 eV wide. Within that stretch it comes nearest at 5.38 eV, where ε is 1.7 + 7.6i across c and −1.5 + 6.7i along c."]}, "run_times": {"this_property": ["r²SCAN single point with independent-particle optics (10 atoms, 294 k-points, 147-point k-mesh for the optics, 182 bands, k·p interpolation between the k-points): 1.8 min on 4 vCPUs (AMD EPYC)."]}}